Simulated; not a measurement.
{"material": "amorphous Ta₂O₅", "defect": "Gd in place of Ta", "method": "These results are calculated by density functional theory, in the hybrid HSE06 unless a key names another functional. The film is modelled by 6 periodic cells, with no surface, which were chosen from 8 for a low energy and a wide gap. First the learned potential PET-MAD-S 1.6 quenched them from the melt at about 70 K/ps, with springs to keep hot anions from pairing. r²SCAN then aged each by keeping whichever of over 100 local disturbances lowered it, and r²SCAN+rVV10 relaxed it to zero stress. Plain r²SCAN then relaxed its atoms once more. Each site is a random Ta atom of a cell. The film only relaxes about the defect, and isn't melted or annealed with it, so an impurity that was there during growth may be bonded otherwise. Our plane-wave PAW DFT code relaxed each charge at fixed volume and spin, first in r²SCAN (500 eV) from distorted starts and from the neighbouring charges' structures, and then in HSE06 (450 eV) from the best of those, at Γ. Spin–orbit coupling and zero-point motion are left out. Charged cells have Kumagai and Oba's correction, and vertical levels that of Gake et al., both in our own code, with the film's dielectric constants from perturbation theory in r²SCAN, at Γ in one to three of its cells.", "known_error": "In our tests, mostly on vacancies, H and main-group guests in oxides and nitrides, a site's thermodynamic level in HSE06 moved by 0.05 eV in VASP at the same structures (root mean square), by 0.2 in a cell four times as large, and by 0.2 with 60% more starts, which moved a mean of six sites by 0.1. Most hardly moved, and a few by 1 eV or more. Those starts moved HSE06's vertical levels by 0.4 eV, and formation energies in both HSE06 and r²SCAN by 0.2, apart from two sites in Si₃N₄. Where we compared them, HSE06's gaps of such cells lay from about 1.5 eV under measured ones (SiO₂ and AlN) to about 1 over (Nb₂O₅), so whether a level near an edge is in a real film's gap isn't settled.", "check_against_measurements": "In HSE06, eleven vertical levels in amorphous oxides were 0.9 eV from measured absorption, photoemission and detrapping energies (root mean square), which misses our bar of 0.6, though an absorption also has the attraction that these leave out. The error in a change was 1.2 eV, against 2.1 for predicting none. HSE06's thermodynamic levels in two silicate glasses failed against redox potentials in melts: under 80% of pairs were in order, and changes were worse than predicting none. A melt compensates each charge and these cells don't, and the errors follow the defect's charge, by about 1 eV for each unit.", "warnings": ["Where a relaxed state has an unpaired hole on the film's anions, its spin was only tried parallel to the 4f shell's."], "definitions": "A level is the Fermi level at which two relaxed charges are equal in energy, whatever barrier lies between them. A vertical level keeps the atoms of its first charge, and has no attraction between electron and hole. Each method's edges are its own highest filled and lowest empty levels of the same cell with nothing added. They can be tail states, and they and the film's own traps can lie on the miscoordinated atoms that a fast quench leaves. U is the level at which a charge gains an electron less that at which it loses one. It is given only at sites where every carrier is on or beside the defect, and the spin on the Gd changes in both steps with no bond between anions made or broken, so its mean needn't be the difference of the mean levels. A carrier counts as spread if under about half of it lies in a sphere of 15 atoms' volume. So small a cell can't hold a shallow, hydrogen-like state. A state with no unpaired electron is spin-restricted. Each method has its own state of each charge, which is the lowest that it found, except that one with a spread carrier has to be 0.7 eV lower to count, and one with a carrier trapped elsewhere 0.5 eV. Charges that weren't tried can be lower, as the film itself can trap further carriers. A bond is any contact within 0.45 Å of the covalent radii's sum that no third atom bridges at over 80°. Formation energies have the Fermi level at the method's own valence edge, and exchange atoms with hcp Gd and bcc Ta. They leave out what the glass itself gained, where undoing the defect shows a gain. If the Gd held all the change, its formal valence would be the charge plus 5. An atom's spin or share is that in its Voronoi cell.", "charges_tried": ["0", "−1", "−2"], "site": "4 of 6", "place_angstrom": [3.02, 1.44, 3.56], "bonds_of_the_Ta_that_was_there_in_r2scan": "O at 1.82, O at 1.89, O at 1.94, O at 1.96, O at 1.99 Å", "the_host_cells_atoms_by_number_of_bonds_in_r2scan": {"O": {"2": 60, "3": 15}, "Ta": {"4": 1, "5": 14, "6": 14, "7": 1}}, "structure_before_relaxing_made_from_the_r2scan_host": {"lattice_angstrom": [[11.385, -0.149, 0.019], [-0.15, 11.592, -0.033], [0.018, -0.032, 11.585]], "positions_angstrom": {"O1": [10.08, 2.67, 7.03], "O2": [6.6, 0.81, 3.03], "O3": [1.36, 6.99, 7.25], "O4": [3.78, 0.42, 7.86], "O5": [0.48, 7.33, 9.8], "O6": [8.26, 4.22, 11.68], "O7": [0.49, 2.14, 9.58], "O8": [6.89, 9.37, 9.47], "O9": [7.6, 3.61, 7.08], "O10": [2.51, 10.36, 0.51], "O11": [4.69, 9.65, 7.81], "O12": [7.02, 8.35, 1.96], "O13": [11.04, 9.82, 5.12], "O14": [7.84, -1.3, 3.63], "O15": [6.18, 9.3, 5.57], "O16": [6.3, 3.47, 1.63], "O17": [4.39, 12.11, 4.33], "O18": [3.3, 6.65, 11.03], "O19": [7.62, 5.57, 5.23], "O20": [2.9, 8.93, 9.8], "O21": [3.16, 3.26, 3.51], "O22": [10.96, 4.2, 2.57], "O23": [5.86, 11.61, 6.14], "O24": [5.0, 9.76, 3.15], "O25": [5.49, 5.91, 6.39], "O26": [0.71, 3.21, 4.6], "O27": [2.99, 5.38, 8.45], "O28": [10.39, 6.23, 0.28], "O29": [1.05, 8.03, 0.74], "O30": [7.23, 1.32, 10.94], "O31": [9.91, 0.61, 10.91], "O32": [1.83, 5.92, 3.08], "O33": [3.13, 7.97, 2.15], "O34": [2.7, 1.44, 5.53], "O35": [10.83, 11.57, 8.2], "O36": [8.93, 3.02, 9.53], "O37": [5.44, 6.15, 1.56], "O38": [9.92, 4.56, 5.12], "O39": [10.57, 9.06, 7.38], "O40": [4.81, 8.71, 12.05], "O41": [4.74, -0.13, -0.85], "O42": [8.76, 2.34, 4.22], "O43": [1.4, 4.73, 10.34], "O44": [5.26, 4.44, 10.68], "O45": [5.44, 7.28, 4.06], "O46": [7.19, 8.03, 7.38], "O47": [10.53, 6.99, 5.65], "O48": [8.61, 5.39, 2.57], "O49": [8.7, 2.24, 1.59], "O50": [7.46, 10.57, 0.38], "O51": [10.63, 3.26, 0.09], "O52": [1.69, 3.47, 1.33], "O53": [5.51, 6.9, 9.08], "O54": [4.97, 2.94, 6.67], "O55": [10.93, 4.89, 8.23], "O56": [8.29, 5.77, 8.56], "O57": [1.56, 8.15, 4.63], "O58": [6.59, 11.63, 8.61], "O59": [1.82, 9.71, 7.11], "O60": [1.99, 11.42, 9.68], "O61": [3.05, 2.33, 10.8], "O62": [9.18, 7.98, 10.01], "O63": [1.12, 0.97, 0.16], "O64": [9.67, 8.7, 1.1], "O65": [7.14, 6.5, 11.04], "O66": [0.72, 9.73, 2.76], "O67": [3.63, 1.03, 1.75], "O68": [6.24, 3.42, 4.28], "O69": [1.26, 0.86, 3.19], "O70": [10.63, 0.6, 5.22], "O71": [8.32, 10.63, 6.8], "O72": [10.82, 6.96, 3.08], "O73": [11.19, 9.85, 10.6], "O74": [8.25, 7.74, 4.51], "O75": [9.77, 11.05, 2.4], "Ta76": [10.14, 10.75, 6.67], "Ta77": [4.39, 1.2, 6.33], "Ta78": [9.17, 4.08, 8.09], "Ta79": [6.02, 10.81, 4.24], "Ta80": [3.07, 0.58, 0.01], "Ta81": [1.41, 4.15, 3.03], "Ta82": [7.3, 2.46, 2.95], "Ta83": [11.18, 10.98, 3.55], "Ta84": [1.27, 3.03, 11.06], "Ta85": [6.26, 4.25, 5.96], "Ta86": [4.24, 5.78, 9.75], "Ta87": [8.92, 2.14, 11.29], "Ta88": [6.42, 4.98, 0.48], "Ta89": [9.8, 4.78, 1.17], "Ta90": [6.43, 11.18, 10.41], "Ta91": [1.08, 5.91, 8.8], "Ta92": [5.16, 7.96, 2.25], "Ta93": [10.33, 2.7, 5.2], "Ta94": [8.29, 9.75, 1.81], "Ta95": [1.19, 7.81, 2.8], "Ta96": [0.49, 8.29, 6.22], "Ta97": [10.72, 8.1, 11.14], "Ta98": [2.96, 10.22, 8.42], "Ta99": [6.54, 9.98, 7.49], "Ta100": [7.51, 7.32, 9.38], "Ta101": [2.94, 8.55, 11.71], "Ta102": [0.22, 0.26, 10.04], "Ta103": [6.63, 7.31, 5.51], "Ta104": [9.4, 6.22, 4.26], "Gd105": [3.02, 1.44, 3.56]}}, "gap_in_hse06_ev": 5.05, "gap_in_r2scan_ev": 3.94, "levels": [{"charges": "0/−1", "above_valence_edge_in_hse06_ev": 3.1, "below_conduction_edge_in_hse06_ev": 1.95, "above_valence_edge_in_r2scan_ev": 2.23, "notes_on_hse06": ["Here the spin changes on the atoms beside the Gd, and hardly on the Gd itself."]}, {"charges": "−1/−2", "above_valence_edge_in_hse06_ev": 1.67, "below_conduction_edge_in_hse06_ev": 3.38, "above_valence_edge_in_r2scan_ev": 0.95, "notes_on_hse06": ["Here the spin changes on the atoms beside the Gd, and hardly on the Gd itself."]}, {"charges": "0/−2", "above_valence_edge_in_hse06_ev": 2.38, "below_conduction_edge_in_hse06_ev": 2.67, "above_valence_edge_in_r2scan_ev": 1.59}], "vertical_levels": [{"from_charge": "−1", "to_charge": "−2", "above_valence_edge_in_hse06_ev": 3.53, "below_conduction_edge_in_hse06_ev": 1.52}, {"from_charge": "−2", "to_charge": "−1", "above_valence_edge_in_hse06_ev": 0.32, "below_conduction_edge_in_hse06_ev": 4.73}], "states_in_hse06": [{"charge": "0", "unpaired_electrons": 7, "carriers": "on or beside the defect", "lowest_of_the_charges_tried_at_fermi_levels": "below 2.38 eV", "formation_energy_in_r2scan_ev": 1.57, "bonds_of_the_added_Gd": "O at 2.20, O at 2.23, O at 2.23, O at 2.40, O at 2.48, O at 2.51, O at 2.73 Å", "new_bonds_between_anions": ["O21–O34 at 1.40 Å"], "atoms_with_most_spin": [{"atom": "Gd105", "spin": 6.98}], "other_minima": [{"uncorrected_energy_over_this_in_hse06_ev": 1.88, "unpaired_electrons": 7}], "unpaired_electrons_tried_in_either_method": [7, 9], "starts": {"HSE06": 2, "r²SCAN": 16}, "largest_force_ev_per_angstrom": 0.027, "relaxed_positions_of_atoms_that_moved_over_0.15_angstrom": {"O1": [9.94, 2.64, 6.99], "O2": [6.09, 0.94, 3.33], "O4": [3.45, 0.53, 7.4], "O6": [8.3, 4.15, 11.89], "O7": [0.37, 2.19, 9.66], "O9": [7.48, 3.68, 7.17], "O10": [2.66, 10.48, 0.52], "O11": [4.77, 9.9, 7.77], "O13": [11.21, 9.81, 5.22], "O14": [7.67, -1.15, 3.47], "O17": [3.93, 11.29, 4.72], "O19": [7.66, 5.67, 5.33], "O21": [3.16, 3.29, 4.02], "O23": [5.94, 11.94, 5.97], "O24": [4.91, 9.85, 2.94], "O26": [0.6, 3.09, 4.62], "O34": [3.39, 1.95, 4.38], "O41": [4.75, -0.11, -1.25], "O42": [8.71, 2.27, 4.08], "O43": [1.27, 4.74, 10.47], "O49": [8.37, 1.85, 1.57], "O51": [10.57, 3.17, 0.26], "O52": [1.79, 3.33, 1.42], "O54": [4.88, 3.01, 6.46], "O57": [1.6, 8.0, 4.66], "O58": [6.85, 11.6, 8.53], "O59": [1.9, 9.58, 7.09], "O60": [1.96, 11.49, 9.51], "O61": [2.99, 2.47, 10.61], "O66": [1.0, 9.76, 2.89], "O67": [3.91, 1.12, 1.28], "O68": [6.39, 3.63, 4.25], "O69": [1.12, 0.79, 3.19], "O71": [8.36, 10.51, 6.7], "Ta77": [4.38, 1.21, 5.99], "Ta80": [3.19, 0.72, -0.31], "Ta81": [1.55, 3.99, 3.14], "Ta82": [7.13, 2.39, 2.98], "Ta89": [9.9, 4.83, 1.28], "Ta98": [2.99, 10.33, 8.31], "Gd105": [3.05, -0.24, 2.78]}}, {"charge": "−1", "unpaired_electrons": 8, "carriers": "on or beside the defect", "formation_energy_in_r2scan_ev": 3.8, "correction_included_in_hse06_ev": 0.02, "bonds_of_the_added_Gd": "O at 2.14, O at 2.19, O at 2.20, O at 2.29, O at 2.40, O at 2.58 Å", "atoms_with_most_spin": [{"atom": "Gd105", "spin": 6.97}, {"atom": "O34", "spin": 0.84, "from_the_added_atom_angstrom": 2.4, "bonds": "Ta at 1.96, Gd at 2.40 Å"}, {"atom": "O17", "spin": 0.14, "from_the_added_atom_angstrom": 2.3, "bonds": "Ta at 1.99, Ta at 2.08, Gd at 2.29 Å"}], "other_minima": [{"uncorrected_energy_over_this_in_hse06_ev": 0.06, "unpaired_electrons": 8}, {"uncorrected_energy_over_this_in_hse06_ev": 0.91, "unpaired_electrons": 8}], "unpaired_electrons_tried_in_either_method": [8], "starts": {"HSE06": 3, "r²SCAN": 10}, "largest_force_ev_per_angstrom": 0.028, "relaxed_positions_of_atoms_that_moved_over_0.15_angstrom": {"O2": [5.97, 1.04, 3.4], "O6": [8.24, 4.12, 11.84], "O7": [0.32, 2.15, 9.62], "O13": [11.33, 9.92, 5.21], "O14": [7.64, -0.96, 3.48], "O17": [4.01, 11.58, 4.88], "O21": [3.18, 3.47, 3.54], "O23": [6.08, 11.73, 6.18], "O32": [1.79, 5.89, 2.93], "O34": [2.92, 1.67, 5.57], "O41": [4.72, -0.26, -1.2], "O49": [8.34, 1.86, 1.59], "O51": [10.51, 3.17, 0.19], "O52": [1.67, 3.31, 1.34], "O58": [6.83, 11.59, 8.58], "O59": [1.98, 9.56, 7.11], "O60": [1.89, 11.35, 9.51], "O61": [2.94, 2.37, 10.55], "O67": [4.04, 1.12, 1.15], "O68": [6.29, 3.61, 4.29], "O71": [8.41, 10.5, 6.7], "Ta77": [4.57, 1.15, 6.48], "Ta79": [5.87, 10.81, 4.34], "Ta80": [3.14, 0.61, -0.31], "Ta82": [7.14, 2.42, 3.01], "Gd105": [3.41, 1.36, 3.24]}}, {"charge": "−2", "unpaired_electrons": 7, "carriers": "on or beside the defect", "lowest_of_the_charges_tried_at_fermi_levels": "above 2.38 eV", "formation_energy_in_r2scan_ev": 4.76, "correction_included_in_hse06_ev": 0.18, "bonds_of_the_added_Gd": "O at 2.17, O at 2.20, O at 2.23, O at 2.24, O at 2.31, O at 2.68 Å", "atoms_with_most_spin": [{"atom": "Gd105", "spin": 6.97}], "unpaired_electrons_tried_in_either_method": [7], "starts": {"HSE06": 2, "r²SCAN": 11}, "largest_force_ev_per_angstrom": 0.022, "relaxed_positions_of_atoms_that_moved_over_0.15_angstrom": {"O1": [10.22, 2.76, 7.0], "O2": [6.04, 0.99, 3.34], "O6": [8.23, 4.12, 11.81], "O7": [0.31, 2.15, 9.6], "O9": [7.83, 3.63, 6.95], "O13": [11.3, 9.9, 5.2], "O14": [7.68, -1.0, 3.5], "O16": [6.28, 3.54, 1.78], "O17": [4.11, 11.55, 4.86], "O21": [3.19, 3.54, 3.41], "O23": [6.1, 11.66, 6.21], "O32": [1.75, 5.92, 2.92], "O34": [3.14, 2.02, 5.61], "O41": [4.7, -0.22, -1.16], "O49": [8.38, 1.89, 1.6], "O51": [10.5, 3.18, 0.14], "O52": [1.62, 3.35, 1.3], "O54": [5.31, 2.89, 6.95], "O58": [6.81, 11.59, 8.61], "O59": [1.95, 9.54, 7.11], "O60": [1.86, 11.32, 9.56], "O61": [2.94, 2.36, 10.56], "O67": [3.95, 1.15, 1.25], "O71": [8.42, 10.48, 6.73], "Ta77": [4.48, 1.21, 6.46], "Ta79": [5.9, 10.8, 4.4], "Ta80": [3.12, 0.62, -0.23], "Ta82": [7.16, 2.41, 3.03], "Gd105": [3.39, 1.39, 3.4]}}]}